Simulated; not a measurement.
{"formula": "CaPdTeO6", "space_group": "P-31c", "property": "band gap", "method": {"name": "HSE06, without phonons or spin–orbit coupling, but for the values that name the coupling", "program": "dft", "known_error": "We have no test on such crystals, and in our tests on nine compounds of Pd, Pt or Ir without moments, none an oxide, fluoride or chloride, HSE06 missed the measured gap by 0.3 eV on average, either way."}, "notes": ["If this gap lies between the filled and the empty d levels of Pd, excitations within that shell can absorb light far below it.", "HSE06's band edges were sought on its k-mesh, at points where the ground state's bands lie at or near their edges, and where its own levels pointed to a narrower gap. So a place that symmetry doesn't fix is usually taken from those bands, and is only rough.", "The change that spin–orbit coupling makes to the gap is from HSE06 made self-consistent with it.", "Coordinates of k are in the reciprocal axes of the conventional cell."], "structure": {"cell": {"a": 5.162, "c": 10.092}, "sites": [["Ca", "2b", 0, 0, 0], ["Pd", "2c", "1/3", "2/3", 0.25], ["Te", "2d", "2/3", "1/3", 0.25], ["O", "12i", 0.0092, 0.3695, 0.6432]], "relaxed_in": "r²SCAN", "starting_structure": "a calculated one from the Alexandria database"}, "values": {"band_gap_eV": 3.6, "gap_type": "direct", "valence_top_at": "near k = (0.62, −0.25, 0.33)", "conduction_bottom_at": "near k = (0.62, −0.25, 0.33)", "least_direct_gap_eV": 3.6, "band_gap_with_spin_orbit_eV": 3.59, "least_direct_gap_with_spin_orbit_eV": 3.59}, "ground_state": {"method": "r²SCAN", "program": "dft", "energy_above_hull_meV_per_atom": 0, "band_gap_eV": 2.24, "band_gap_with_spin_orbit_eV": 2.24, "magnetic_order": "none"}, "notes_on_the_results": {"notes": ["The conduction bands are as low at a point near k = (0.62, −0.25, 0.17), to within 0.01 eV."]}, "run_times": {"this_property": ["HSE06 single point with band energies, 2 runs (18 atoms): 26 s (32 k-points, bands at 3 k-points) and 36 s (48 k-points, bands at 5 k-points) on 16 vCPUs (AMD EPYC).", "HSE06+SOC single point with band energies (18 atoms, 32 k-points, bands at 3 k-points): 1.9 min on 32 vCPUs (AMD EPYC).", "Together these used 78 vCPU-minutes."]}}